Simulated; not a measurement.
{"formula": "SmCu3Fe4O12", "space_group": "Im-3", "property": "lattice thermal conductivity", "of": {"temperature_K": 300}, "method": {"name": "the phonons' Boltzmann equation with three-phonon, four-phonon and isotope scattering but none by spins, and wave-like tunnelling between branches, on forces from r²SCAN+U", "program": "Our DFT code, phono3py 4.13 and FourPhonon 1.3, with our own scripts for the force constants and the isotopes' scattering", "known_error": "In our test of r²SCAN near 300 K on 44 crystals that are bonded in three dimensions, it lay typically 13% above single crystals' measured values and 50% above polycrystals', and one in ten was off by a factor of 2. None of those was a metal or a magnet, or held hydrogen. Our tests used an earlier version of our scripts."}, "notes": ["The conductivity is a mean over directions, for the perfect lattice as it is at 0 K, whether or not that survives to this temperature.", "The force constants were fitted to the forces in 26 randomly displaced supercells, with Born charges found by perturbation theory in our DFT code with PBEsol+U, on the crystal as relaxed in that, with a U of 3.5 eV on Fe.", "The forces are those of the antiferromagnetic state that was calculated, at 0 K. Heat that the spins carry is left out, and so is their scattering of phonons. That scattering would lower the lattice's part, above all where the spins are disordered. In our test at 300 K, MnF₂, MnO and MnTe, and NiO and Fe₂O₃ with a U, came out at 0.7 to 1.4 times their measured conductivities, but Cr₂O₃ at 3.4 times.", "The strongest bonds set the cubic forces' share, which says little of a loosely held atom.", "The carriers' medians are weighted by the heat that each mode carries, and that of the free path needn't be the product of the other two. These medians follow whichever modes still carry the heat, so more scattering can raise them.", "Branches are counted from the lowest at each wavevector.", "The phonons' mesh has 343 wavevectors, and a listed mode's share of the heat is that of all its equivalent wavevectors together. The modes nearest Γ also stand for the longer waves that the mesh misses, so their shares, and those of the lowest frequencies, depend on the mesh.", "Tunnelling between branches is in the conductivity, and is left out of the shares of the heat and of the medians.", "The 4f levels of Sm, which scatter phonons and hold heat in a real crystal, are left out.", "The heat capacity and the diffusivity too are the vibrations' alone.", "Wavevectors q are in the reciprocal axes of the conventional cell.", "Our tests of these vibrations against measurement had no crystal with a partly filled 4f shell in the core.", "The remaining notes are on the crystal's structure and ground state.", "The measured crystal that matches it was made under high pressure, and may be only metastable at normal pressure.", "Sm is calculated as trivalent, with its 4f electrons held in the core, so their moment and levels are left out. Its PAW file is pslibrary's, regenerated with an added f projector that was set by agreement with VASP.", "r²SCAN binds monovalent Cu in oxides too weakly against divalent Cu and the metal, by about 0.1 eV for each Cu atom in our test against measurement. So it makes Cu₂O unstable against CuO and Cu, though the real one is stable. Sm's empty 4f level may really lie below the conduction band, and narrow the gap.", "In our tests on oxides, the gap in r²SCAN with a U missed measured ones by 0.5 eV on average, and was about as often too wide as too narrow.", "r²SCAN+U can choose the wrong magnetic order, or give one to a crystal that really has none."], "values": {"conductivity_W_per_m_K": null, "isotopically_pure_conductivity_W_per_m_K": null, "conductivity_in_100_nm_grains_W_per_m_K": 4.4, "frequency_below_which_heat_is_carried_in_100_nm_grains_cm-1": {"50%": 97, "90%": 281}, "percent_of_heat_by_the_lowest_three_branches_in_100_nm_grains": 52, "lattice_thermal_diffusivity_mm2_per_s": null, "isochoric_heat_capacity_MJ_per_m3_K": 3.15, "heat_carriers": null, "frequency_below_which_heat_is_carried_cm-1": {"50%": 65, "90%": 209}, "percent_of_heat_by_frequency_cm-1": {"0 to 50": 28, "50 to 100": 44, "100 to 150": 9, "150 to 200": 9, "200 to 250": 4, "250 to 300": 3, "over 300": 5}, "percent_of_heat_by_branch": {"1": 15, "2": 40, "3": 17, "4": 1, "5": 1, "6": 5, "7 to 60": 20}, "modes_that_carry_the_most_heat": [{"branch": 2, "at": "q = (1/7, 1/7, 0)", "equivalent_wavevectors": 12, "frequency_cm-1": 37, "speed_km_per_s": 3.9, "lifetime_ps": 81, "percent_of_heat": 22.6}, {"branch": 3, "at": "q = (1/7, 1/7, 0)", "equivalent_wavevectors": 12, "frequency_cm-1": 66, "speed_km_per_s": 6.7, "lifetime_ps": 20, "percent_of_heat": 16.1}, {"branch": 2, "at": "q = (2/7, 0, 0)", "equivalent_wavevectors": 6, "frequency_cm-1": 52, "speed_km_per_s": 3.9, "lifetime_ps": 54, "percent_of_heat": 6.0}, {"branch": 1, "at": "q = (1/7, 1/7, 0)", "equivalent_wavevectors": 12, "frequency_cm-1": 36, "speed_km_per_s": 3.7, "lifetime_ps": 22, "percent_of_heat": 5.4}, {"branch": 2, "at": "q = (2/7, 1/7, 1/7)", "equivalent_wavevectors": 24, "frequency_cm-1": 61, "speed_km_per_s": 3.5, "lifetime_ps": 14, "percent_of_heat": 4.5}, {"branch": 1, "at": "q = (2/7, 0, 0)", "equivalent_wavevectors": 6, "frequency_cm-1": 51, "speed_km_per_s": 3.8, "lifetime_ps": 40, "percent_of_heat": 4.3}, {"branch": 2, "at": "q = (2/7, 2/7, 0)", "equivalent_wavevectors": 12, "frequency_cm-1": 71, "speed_km_per_s": 3.4, "lifetime_ps": 17, "percent_of_heat": 2.4}, {"branch": 1, "at": "q = (2/7, 1/7, 1/7)", "equivalent_wavevectors": 24, "frequency_cm-1": 59, "speed_km_per_s": 3.1, "lifetime_ps": 9.4, "percent_of_heat": 2.4}], "heat_capacity_weighted_anharmonic_linewidth_percent_of_frequency": 1.8, "cubic_forces_at_classical_thermal_displacements_percent_of_harmonic": 14, "four_phonon_percent_of_heat_carrying_phonons_scattering": null, "tunnelling_percent_of_conductivity": null}, "structure": {"cell": {"a": 7.385}, "sites": [["Sm", "2a", 0, 0, 0], ["Cu", "6b", 0, 0.5, 0.5], ["Fe", "8c", 0.25, 0.25, 0.25], ["O", "24g", 0, 0.1656, 0.31]], "relaxed_in": "r²SCAN+U (U = 2.5 eV on Fe)", "starting_structure": "a measured one from the Crystallography Open Database"}, "ground_state": {"method": "r²SCAN+U", "program": "our DFT code", "energy_above_hull_meV_per_atom": 6, "magnetic_order_without_4f_moments": "antiferromagnetic"}, "notes_on_the_results": {"notes": ["The isotopes' scattering is by Tamura's formula, with each atom's density of modes from our own sum over 16,666 wavevectors, in place of phono3py's widths. The Boltzmann equation's time includes two further solutions that were made as checks.", "The bulk crystal's conductivity isn't settled, since in the relaxation-time approximation it changes by 14% between a coarser mesh of phonons and this one. That goes for the figures that rest on it too, and the value in grains and the shares of the heat are only rough.", "The conductivity would be 6% higher without four-phonon scattering, and unchanged in the relaxation-time approximation.", "Our own correction for the longest sound waves, which phono3py's mesh samples poorly, gives 20% of the conductivity.", "The grains' walls are taken to scatter every phonon. The conductivity in grains includes 0.55 W/(m K) of tunnelling, which was calculated again with the walls' scattering added to the modes' widths.", "Tunnelling isn't calculated again for the mean values without four-phonon scattering and with one isotope of each element, but is held at 0.55 W/(m K).", "By the fitted force constants, the lowest optical mode at Γ is 94 cm⁻¹, with 65% of its kinetic energy on Sm, 16% on Fe and 11% on Cu; and the lowest mode of the waves that double the cell, at N, is 79 cm⁻¹, moving the atoms mostly across the wavevector, with 80% of its kinetic energy on Sm and 13% on Fe. A mode can be low because its atoms are heavy, so these shares needn't show which atom is held most loosely.", "A separate calculation of its harmonic spectrum, by frozen waves, found no imaginary mode at its own wavevectors."]}, "run_times": {"this_property": ["Drawing of randomly displaced supercells: 2 s on 4 vCPUs (AMD EPYC).", "Our DFT code, r²SCAN+U single point, 30 runs (spin-polarised): from 58 s (120 atoms, 6 k-points) to 5.0 min (200 atoms, 12 k-points) on 16 vCPUs (AMD EPYC), summing to 62 min.", "Our DFT code, PBEsol+U single point (40 atoms, 3×3×3 k-mesh, spin-polarised): 23 s on 4 vCPUs (AMD EPYC).", "Our DFT code, PBEsol+U single point, 2 runs (40 atoms, spin-polarised): 20 s (128 k-points) and 23 s (5×5×5 k-mesh) on 16 vCPUs (AMD EPYC).", "Our DFT code, PBEsol+U relaxation (40 atoms, 54 k-points, spin-polarised, 6 steps): 32 s on 16 vCPUs (AMD EPYC).", "Our DFT code, PBEsol+U single point with band energies, 2 runs (40 atoms, 5×5×5 k-mesh, spin-polarised): 35 s (bands at 12 k-points) and 38 s (bands at 32 k-points) on 16 vCPUs (AMD EPYC).", "Our DFT code, PBEsol+U DFPT permittivity and Born charges with their ground state (40 atoms, 5×5×5 k-mesh, 8×8×8 k-mesh for the field's response in a reduced basis, spin-polarised): 6.7 min on 32 vCPUs (AMD EPYC).", "phono3py and FourPhonon, phonon Boltzmann transport with three-phonon scattering and randomly sampled four-phonon processes, after a fit of force constants to given forces (20 atoms, 343 three-phonon q-points): 3.1 min on 16 vCPUs (AMD EPYC).", "Together these used 22 vCPU-hours."]}}